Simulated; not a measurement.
{"formula": "BaAg2Au4", "space_group": "I4/mmm", "property": "relaxed structure and formation energy", "method": {"name": "r²SCAN", "program": "our DFT code", "known_error": "On alloys and other crystals with few anions or none in our tests, it missed measured formation enthalpies by 0.05 eV per atom and volumes by 1.5% on average. Its competing phases and elements may have used any of our builds. Put on one zero, their energies agreed within 0.13 meV per atom in nine of ten, but about one magnetic run in fifty ended in another state."}, "notes": ["A learned potential took the relaxation's first steps, and DFT finished it. No distortion of lower symmetry was looked for, except any that an order of spins or orbitals brings, so the crystal may be unstable against one.", "The values with spin–orbit coupling rest on a further run, with no atom moved. All the others leave it out. In our tests on six compounds, our DFT code and VASP differed by 0.01 eV per atom on average in the coupling's effect on the formation energy.", "The hull is built from a list of measured and predicted phases of these elements, in the same method. Most of those were relaxed by a learned potential and then loosely by DFT, which in a few left the potential's cell as it was.", "In our tests the cohesive energies of 22 transition metals missed by 0.4 eV per atom on average, and a compound carries its elements' errors in proportion.", "The states at the Fermi level are averaged over about 0.1 eV.", "The formation energy is relative to bcc Ba, fcc Ag and fcc Au.", "Our list of phases has no other structure of this formula, so none was compared."], "values": {"formation_energy_eV_per_atom": -0.368, "energy_above_hull_meV_per_atom": 34, "cohesive_energy_eV_per_atom": 3.44, "band_gap_eV": 0.0, "states_at_fermi_level_per_eV_per_atom": 0.35, "unenhanced_sommerfeld_coefficient_mJ_per_K2_per_mol_of_atoms": 0.82, "density_g_per_cm3": 12.74, "volume_Å3_per_atom": 21.24, "magnetic_order": "none", "formation_energy_with_spin_orbit_eV_per_atom": -0.354, "band_gap_with_spin_orbit_eV": 0.0, "states_at_fermi_level_with_spin_orbit_per_eV_per_atom": 0.36, "dimensions_of_bonding": 3, "is_polar": false, "nearest_neighbours_Å": {"Ag–Ag": 2.75, "Au–Au": 2.85, "Ba–Au": 3.18}, "neighbours": {"Ba": "12 Au (4 at 3.18 and 8 at 3.41 Å)", "Ag": "2 Ag at 2.75 Å and 8 Au at 3.00 Å", "Au": "4 Au (2 at 2.85 and 2 at 2.99 Å), 4 Ag at 3.00 Å and 3 Ba (1 at 3.18 and 2 at 3.41 Å)"}, "shortest_distances_of_other_pairs_Å": {"Ba–Ag": 3.92}, "lowest_mixture_of_other_formulas": [{"formula": "Ag3Au", "space_group": "Pm-3m", "share_of_atoms": 0.381, "formation_energy_eV_per_atom": -0.059, "structure_is_from": "the Materials Project"}, {"formula": "BaAu5", "space_group": "P6/mmm", "share_of_atoms": 0.381, "formation_energy_eV_per_atom": -0.486, "structure_is_from": "the Materials Project"}, {"formula": "BaAu2", "space_group": "P6/mmm", "share_of_atoms": 0.238, "formation_energy_eV_per_atom": -0.816, "structure_is_from": "the Materials Project"}], "energy_above_that_mixture_meV_per_atom": 34}, "structure": {"cell": {"a": 7.351, "c": 5.502}, "sites": [["Ba", "2a", 0, 0, 0], ["Ag", "4d", 0, 0.5, 0.25], ["Au", "8h", 0.3059, 0.3059, 0]], "relaxed_in": "r²SCAN", "before_relaxation": {"source": "a calculated one from the Alexandria database", "space_group": "I4/mmm", "cell": {"a": 7.434, "c": 5.557}, "sites": [["Ba", "2a", 0, 0, 0], ["Ag", "4d", 0, 0.5, 0.25], ["Au", "8h", 0.3068, 0.3068, 0]]}}, "notes_on_the_results": {"notes": ["No lower state came from starting with parallel spins."]}, "run_times": {"relaxation_and_ground_state": ["The learned potential PET-MAD, first guess at the structure, which DFT may not use (7 atoms): 14 s on 4 vCPUs (Intel Xeon).", "Our DFT code, r²SCAN single point, 5 runs (7 atoms): from 12 s (4×4×4 k-mesh, spin-polarised) to 27 s (256 k-points, spin-polarised, light settings) on 4 vCPUs (Intel Xeon), summing to 96 s.", "Our DFT code, r²SCAN relaxation (7 atoms, 256 k-points, 5 steps): 19 s on 4 vCPUs (Intel Xeon).", "Our DFT code, r²SCAN single point with band energies (7 atoms, 7×7×7 k-mesh, bands at 149 k-points): 31 s on 4 vCPUs (Intel Xeon).", "Our DFT code, r²SCAN single point with density of states (7 atoms, 6×6×6 k-mesh, 12×12×12 k-mesh for the density of states): 35 s on 4 vCPUs (Intel Xeon).", "Our DFT code, r²SCAN+SOC single point with density of states (7 atoms, 6×6×6 k-mesh, 12×12×12 k-mesh for the density of states): 26 s on 16 vCPUs (Intel Xeon).", "Together these used 20 vCPU-minutes."]}}